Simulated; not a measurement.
{"formula": "AlTiO3", "space_group": "P1", "property": "surface energy and band edges", "of": {"face": "(0 0 1)", "terminations": ["Ti, with 3 O at 0.94 Å beneath it as cut", "Ti, with 3 O at 0.93 Å beneath it as cut"]}, "method": {"name": "r²SCAN+U (U = 1.4 eV on Ti) on a slab, with HSE06 for the band edges that are marked so", "program": "dft", "known_error": "We haven't tested such a face's values against measurement."}, "notes": ["The slab was started in the crystal's magnetic order, and no other was tried at the face.", "The moments are sizes, for each element's outermost atoms, however deep those lie. Each is within a sphere whose radius is about 0.4 of its atom's shortest bond, so a change in that bond at the face changes the value by that alone.", "The cut breaks 28.4 Ti–O (2.05 to 2.17 Å) bonds per nm², for the two new faces together.", "The slab's two sides differ, so its energy and stress are their means, and any pair of numbers is in the order of the terminations.", "The slab is bare and stoichiometric. A learned potential (PET-OMat) chose its cut and starting positions, from which r²SCAN+U relaxed it, with its middle held. A reconstruction may have been missed.", "The remaining notes are on the crystal's structure and ground state.", "The crystal's structure is within 0.1 Å of space group P-1.", "r²SCAN+U can choose the wrong magnetic order, or give one to a crystal that really has none.", "A U can give moments to a compound with one d electron that really has none, as it does the metal SrVO₃, and VO₂, whose ions really pair.", "With a U, an order of the d orbitals can distort a crystal far more than it really does."], "caution": "Some of these results are doubtful; see the notes after them.", "values": {"mean_surface_energy_J_per_m2": 1.26, "ionisation_energy_eV": null, "electron_affinity_eV": null, "mean_tensile_surface_stress_averaged_over_directions_N_per_m": -0.4, "outer_atoms_move_out_from_slab_middle_A": [{"Ti": -0.46}, {"Ti": -0.45}], "moment_within_spheres_of_topmost_atoms_μB": [{"Ti": 0.52}, {"Ti": 0.52}], "their_moment_within_spheres_in_the_crystal_μB": [{"Ti": 0.68}, {"Ti": 0.67}]}, "structure": {"cell": {"a": 4.926, "b": 4.933, "c": 5.328, "alpha": 63.46, "beta": 63.83, "gamma": 60.2}, "sites": [["Al", "1a", 0, 0, 0], ["Al", "1a", 0.3038, 0.3044, 0.0909], ["Ti", "1a", 0.5147, 0.5011, 0.4851], ["Ti", "1a", 0.7854, 0.8113, 0.6061], ["O", "1a", 0.1069, 0.7061, 0.8117], ["O", "1a", 0.2078, 0.5893, 0.2889], ["O", "1a", 0.3817, 0.0916, 0.8098], ["O", "1a", 0.6009, 0.9258, 0.2712], ["O", "1a", 0.7113, 0.3762, 0.8073], ["O", "1a", 0.9366, 0.199, 0.2771]], "relaxed_in": "r²SCAN+U (U = 1.4 eV on Ti)", "starting_structure": "a calculated one from the Alexandria database", "slab": {"atoms": 100, "thickness_A": 22.9, "surface_cell": {"a": 4.93, "b": 8.55, "gamma": 90.3}}}, "ground_state": {"method": "r²SCAN+U", "program": "dft", "energy_above_hull_meV_per_atom": 33, "magnetic_order": "antiferromagnetic"}, "notes_on_the_results": {"notes": ["Those differ slightly, which adds to the error of any difference between the runs, and can by itself fail a check.", "Once relaxed, the slab seems to have an electric field inside, which tilts its levels from one face to the other. So its levels are unreliable, and aren't given as values.", "In the slab's middle, the orbitals that have a U started from the crystal's own filling. Near its faces they went on from a thinner slab's, which had started from that too. The free atoms were slightly shaken. Some or all of the outer Ti ions ended in another filling than the crystal's. The outer ions' other fillings weren't searched, and one may lie lower.", "The remaining notes are on the crystal's structure and ground state.", "The crystal's relaxation began in space group R-3 with 10 atoms in the primitive cell, and didn't keep that symmetry."]}, "run_times": {"this_property": ["The learned potential PET-OMat, first guess at the structure, which DFT may not use (20 atoms): 10 s on 4 vCPUs (AMD EPYC).", "The learned potential PET-OMat, screening and relaxations of candidate slabs, 6 runs: from 57 s (at most 96 atoms, 1 face) to 7.6 min (at most 200 atoms, 6 faces) on 16 vCPUs (AMD EPYC), summing to 16 min.", "r²SCAN+U single point, 23 runs (spin-polarised): from 12 s (20 atoms, 63 k-points) to 19 min (100 atoms, 66 k-points, cell with vacuum) on 16 vCPUs, summing to 1.9 h.", "r²SCAN+U single point (100 atoms, 64 k-points, spin-polarised, cell with vacuum): 38 min on 32 vCPUs (AMD EPYC).", "r²SCAN+U relaxation in a fixed cell, 3 runs (spin-polarised): from 31 s (20 atoms, 90 k-points, 6 steps) to 3.1 min (100 atoms, 8 k-points, cell with vacuum, 7 steps) on 16 vCPUs (AMD EPYC), summing to 4.9 min.", "r²SCAN+U single point with band energies, 2 runs (spin-polarised): 11 s (20 atoms, 48 k-points, bands at 1 k-point) and 5.1 min (100 atoms, 24 k-points, bands at 29 k-points, cell with vacuum) on 16 vCPUs (AMD EPYC).", "HSE06 single point with band energies (20 atoms, 48 k-points, bands at 2 k-points, spin-polarised): 1.8 min on 16 vCPUs (AMD EPYC).", "HSE06 single point (60 atoms, 8 k-points, spin-polarised, cell with vacuum): 97 min on 16 vCPUs (AMD EPYC).", "r²SCAN+U single point, with its SCF unconverged (100 atoms, 15 k-points, spin-polarised, cell with vacuum): 44 min on 16 vCPUs (AMD EPYC).", "r²SCAN+U single point, 2 runs (100 atoms, spin-polarised, cell with vacuum): 41 min (66 k-points) and 2.3 h (15 k-points) on 32 vCPUs.", "Together these used 191 vCPU-hours.", "These runs were for 7 cuts of its faces together."]}}